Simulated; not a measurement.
{"film": "hydrogenated amorphous silicon carbonitride (SiCN:H) with 39% H", "guest": "Ta", "method": "Plane-wave PAW DFT in our DFT code, at Γ, in fixed periodic cells with one added atom of the guest. Many starts were proposed by a learned potential, and r²SCAN found every structure here, with a cutoff of 330 eV, coarse grids and a held total spin. Energies are single points at those structures, with a free spin and the program's search for lower electronic states, in r²SCAN, r²SCAN+rVV10 and PBEsol at 570 eV, and in HSE06 and DD-PBE0 at 510 eV. (The cutoffs are smooth, and the program's warnings quote their upper ends, 10% higher.) Another method may prefer another site, spin or path than r²SCAN's. DD-PBE0 is PBE0 with 1/ε∞ of exact exchange, here 0.3. A full shell with a wide gap was tested for a magnetic state only in r²SCAN. There is no spin–orbit coupling, and no thermal or zero-point term. A cell's highest filled and lowest empty Kohn–Sham levels are given where they lie at the guest, shifted for its images, which can put them outside the gap.", "cells": "The film is modelled by 5 periodic cells, with no surface, which were chosen from 12 for a low energy and a wide gap. Each was built from chosen groups, with no dangling bond, by Wooten, Winer and Weaire's bond switching on our own rough springs, at a chosen 1.9 g/cm³, so its chemistry is assumed, and a deposited film has more defects. The learned potential PET-MAD-S 1.6 then relaxed each, with or without a brief anneal, and kept whichever of 50 or more local disturbances lowered it, and r²SCAN+rVV10 relaxed it to zero stress. This record uses 4 of them.", "check_against_measurements": "We found no measured energy of solution or charge level to check these against. Ten ions' bonds in silica, two silicate glasses and As₂Se₃ were a mean of 3.7% from those in X-ray absorption, and mostly too long, which missed our mark of 3%. The measured ions have compensating charges nearby, which these lack, and six are in a glass of another composition.", "known_errors": "Cells scatter by a median 0.14 eV, and in 10 trials another seed's first search moved the stablest energy by a mean of 0.15 eV (each about 6% of a typical one), and at worst by 0.65 eV. In cells four times as large, 9 energies at charge +1 moved by a mean of 0.02 eV (about 1%), 16 at +2 by 0.10 eV (2%), and 10 at higher charges by 0.25 eV (5%), and at worst by 0.53 eV. About a tenth of charged sites have a potential that is centred away from the guest, and can be further off. VASP's r²SCAN, at the same structures, differed from 21 energies of solution by a mean of 0.04 eV (1.5%). A search twice as hard found a site over 0.1 eV lower for 16 of 81 charges, and ended that much higher for 3. Real films have rarer and deeper sites, and other defects, than a few small cells do, and their density may differ.", "film_alone": {"atoms_in_a_cell": {"Si": 36, "N": 22, "C": 28, "H": 54}, "density_g_per_cm3": 1.89, "r²SCAN_permittivity_at_Γ_as_a_median_of_three_cells": {"static": 4.92, "optical": 3.31}, "gap_at_Γ_eV": {"r²SCAN": 4.04, "r²SCAN+rVV10": 3.95, "PBEsol": 3.52, "HSE06": 4.76, "DD-PBE0": 5.89}}, "definitions": "An energy of solution is that of moving one atom from its own crystal (bcc Ta, relaxed in each semilocal method on a dense mesh), or from the vacuum, to the lowest site found in a cell. Any electrons go to or from the middle of that method's gap. A real contact sets another Fermi level, and each eV higher adds the charge × 1 eV, so a negative energy needn't mean that the metal dissolves. A charge is the whole cell's, and needn't be the guest's oxidation state. Its images are corrected by Kumagai and Oba's scheme. Charges from 0 to +3 were tried. A learned potential relaxed over 100 starts in a cell, in its voids and its bonds, and at each charge r²SCAN relaxed the lowest few and some others. The guest replaces no atom, so a slow reaction with the film could end lower. A charge has values only if r²SCAN leaves no loose electron, hole or spin in the film in at least half of the cells, though the film's own bonds may take up or give a pair of electrons. A level under 0 or over the gap lies in a band. Two of the film's atoms count as bonded up to 0.33 Å over their covalent radii's sum, unless both are Si, Ge, B or P and they share two or more N, O or C neighbours. A bond is listed as broken or made only if their distance also changes by over 0.5 Å, and a metal's contacts with metals, Si or Ge aren't listed.", "stablest_charge_at_mid-gap": {"r²SCAN": "0", "r²SCAN+rVV10": "0", "PBEsol": "+1", "HSE06": "+1", "DD-PBE0": "+1"}, "its_mean_energy_of_solution_eV": {"from_its_crystal": {"r²SCAN": 2.1, "r²SCAN+rVV10": 2.05, "PBEsol": 2.18}, "from_the_free_atom": {"r²SCAN": -5.82, "r²SCAN+rVV10": -6.25, "PBEsol": -6.76, "HSE06": -5.42, "DD-PBE0": -5.38}}, "references'_moments_μB": {"the_free_atom": 3.0}, "mean_charge_levels_over_the_valence_edge_eV": {"r²SCAN": {"+3/+2": 0.04, "+2/+1": 0.11, "+1/0": 1.96}, "r²SCAN+rVV10": {"+3/+2": 0.05, "+2/+1": 0.11, "+1/0": 1.96}, "PBEsol": {"+3/+2": -0.08, "+2/+1": 0.12, "+1/0": 1.89}, "HSE06": {"+3/+2": 0.52, "+2/+1": 0.77, "+1/0": 2.49}, "DD-PBE0": {"+3/+2": 1.11, "+2/+1": 1.39, "+1/0": 3.08}}, "methods_agree_on": {"the_stablest_charge": false, "the_sign_from_its_crystal": true, "the_sign_from_the_free_atom": true}, "by_charge": {"0": {"mean_from_its_crystal_eV": {"r²SCAN": 2.1, "r²SCAN+rVV10": 2.05, "PBEsol": 2.31}, "mean_from_the_free_atom_eV": {"r²SCAN": -5.82, "r²SCAN+rVV10": -6.25, "PBEsol": -6.62, "HSE06": -5.31, "DD-PBE0": -5.25}, "r²SCAN_lowest_sites": {"cell 1": {"from_its_crystal_eV": 2.38, "film's_bonds_changed": {"broken": {"N–H": 1, "C–H": 1}}, "neighbours_Å": "H 1.76, H 1.85, N 2.04, C 2.12, N 2.26, H 2.35", "guest's_Bader_charge_e": 2.0, "cell's_moment_μB": 1.0, "guest's_Hirshfeld_moment_μB": 0.72, "highest_filled_level": {"over_the_film's_valence_edge_eV": 1.99, "share_on_the_guest": 0.49}, "lowest_empty_level": {"over_the_film's_valence_edge_eV": 3.49, "share_on_the_guest": 0.46}, "atoms_within_3.6_Å_of_the_guest_xyz": "H -0.67 -1.53 0.55; H -0.71 1.68 -0.28; N 1.52 -0.49 1.26; C -0.01 -0.01 -2.12; N -2.23 -0.01 -0.40; H -0.39 1.01 2.08; Si -1.79 0.87 -1.87; C -1.30 0.47 2.42; H -2.57 -0.95 -0.55; H -1.05 -0.57 2.61; Si -2.72 0.57 1.18; H 1.79 2.46 0.29; Si 2.83 0.63 1.11; N 2.53 1.87 -0.09; H 2.10 -2.07 -1.43; Si 1.51 -1.55 2.67; Si -0.90 -1.42 -3.11; H -0.50 3.14 1.60; Si 0.88 1.09 -3.30; H 0.41 -2.53 2.52"}, "cell 2": {"from_its_crystal_eV": 2.49, "film's_bonds_changed": {"broken": {"Si–N": 2, "Si–C": 2, "C–H": 1}, "made": {"Si–C": 1, "Si–H": 1, "Si–N": 1}}, "neighbours_Å": "N 2.00, N 2.02, C 2.27, C 2.31, N 2.35, Si 2.40", "guest's_Bader_charge_e": 1.92, "cell's_moment_μB": 1.0, "guest's_Hirshfeld_moment_μB": 0.55, "highest_filled_level": {"over_the_film's_valence_edge_eV": 2.6, "share_on_the_guest": 0.44}, "atoms_within_3.6_Å_of_the_guest_xyz": "N -1.74 0.07 1.00; N 0.12 1.98 -0.36; C 0.92 -1.14 1.73; C -0.60 -1.80 -1.31; N 2.30 -0.31 -0.37; Si 0.07 -0.37 -2.38; Si 2.27 -1.74 0.70; H 2.59 -0.52 -1.32; Si 0.13 2.26 -2.03; Si 1.38 0.33 2.74; Si -1.52 0.01 2.70; Si 0.67 2.92 0.95; Si -3.22 -0.01 0.14; C 2.06 1.79 1.71; Si 2.99 1.23 0.16; C -1.07 1.12 -2.87; Si 0.01 -3.26 -0.37; N 1.74 -3.10 -0.26"}, "cell 3": {"from_its_crystal_eV": 2.51, "film's_bonds_changed": {"broken": {"Si–N": 3}}, "neighbours_Å": "N 1.98, H 2.00, H 2.01, N 2.04, N 2.15, N 2.58", "guest's_Bader_charge_e": 2.05, "cell's_moment_μB": 1.0, "guest's_Hirshfeld_moment_μB": 0.21, "highest_filled_level": {"over_the_film's_valence_edge_eV": 0.92, "share_on_the_guest": 0.25}, "lowest_empty_level": {"over_the_film's_valence_edge_eV": 2.08, "share_on_the_guest": 0.24}, "atoms_within_3.6_Å_of_the_guest_xyz": "N -1.68 -1.05 -0.13; H 0.51 -1.33 1.40; H 1.73 0.92 0.45; N 0.78 0.63 -1.77; N -0.13 1.07 1.87; Si 1.47 -1.96 0.31; N -1.73 0.96 -1.66; H -1.83 -1.96 0.28; H 1.75 0.51 -2.04; Si 1.44 1.67 1.74; H 0.02 -2.59 -1.46; Si -2.82 -0.31 -1.17; Si -0.48 0.90 -2.90; H -2.07 1.90 -1.51; Si -1.52 1.27 2.86; N -2.80 0.26 2.07; H -0.46 -1.67 3.07; H 3.21 1.30 -0.77"}, "cell 4": {"from_its_crystal_eV": 1.03, "film's_bonds_changed": {"broken": {"Si–C": 1, "Si–H": 1, "N–H": 1, "C–H": 2}, "made": {"Si–H": 2, "C–H": 1}}, "neighbours_Å": "H 1.77, N 2.01, C 2.14, C 2.28, C 2.92", "guest's_Bader_charge_e": 2.02, "cell's_moment_μB": 1.0, "guest's_Hirshfeld_moment_μB": 0.7, "highest_filled_level": {"over_the_film's_valence_edge_eV": 1.26, "share_on_the_guest": 0.53}, "lowest_empty_level": {"over_the_film's_valence_edge_eV": 2.46, "share_on_the_guest": 0.5}, "atoms_within_3.6_Å_of_the_guest_xyz": "H -0.55 -1.53 -0.72; N -0.27 1.76 -0.93; C -1.54 0.21 1.47; C 2.26 -0.20 0.19; H 0.35 -0.88 -2.59; Si -0.17 1.05 2.57; C 1.05 -0.04 -2.65; C 0.90 2.32 1.53; Si 2.36 1.69 0.48; Si 0.15 1.61 -2.61; Si -0.28 3.07 0.24; Si 2.64 -0.44 -1.68; Si -2.71 1.61 0.81; H -2.94 1.37 -0.64; H 0.65 0.03 3.26; H 2.30 2.34 -0.86"}}}, "+1": {"mean_from_its_crystal_eV": {"r²SCAN": 2.16, "r²SCAN+rVV10": 2.06, "PBEsol": 2.18}, "mean_from_the_free_atom_eV": {"r²SCAN": -5.76, "r²SCAN+rVV10": -6.24, "PBEsol": -6.76, "HSE06": -5.42, "DD-PBE0": -5.38}, "r²SCAN_lowest_sites": {"cell 1": {"from_its_crystal_eV": 2.45, "charge_correction_in_that_eV": 0.28, "film's_bonds_changed": {"broken": {"N–H": 1, "C–H": 1}}, "neighbours_Å": "H 1.76, H 1.77, N 1.98, C 2.03, N 2.22", "guest's_Bader_charge_e": 2.3, "cell's_moment_μB": 0, "lowest_empty_level": {"over_the_film's_valence_edge_eV": 1.95, "share_on_the_guest": 0.46}, "atoms_within_3.6_Å_of_the_guest_xyz": "H -0.69 -1.54 0.48; H -0.50 1.67 0.26; N 1.44 -0.29 1.33; C -0.05 0.17 -2.02; N -2.20 0.12 -0.29; H -0.44 1.05 2.25; H -2.58 -0.80 -0.44; Si -1.91 0.97 -1.82; C -1.36 0.54 2.55; H -1.14 -0.51 2.76; Si -2.75 0.70 1.30; H 2.06 -1.93 -1.40; Si 2.81 0.80 1.18; H 1.76 2.62 0.36; N 2.50 2.03 -0.02; Si 1.44 -1.38 2.78; Si -0.98 -1.32 -3.02; H 0.33 -2.33 2.58; Si 0.87 1.25 -3.24"}, "cell 2": {"from_its_crystal_eV": 1.98, "charge_correction_in_that_eV": 0.25, "film's_bonds_changed": {"broken": {"Si–N": 2, "Si–C": 2, "C–H": 1}, "made": {"Si–C": 1, "Si–H": 1, "Si–N": 1}}, "neighbours_Å": "N 1.99, N 2.01, C 2.18, C 2.19, N 2.33, Si 2.44", "guest's_Bader_charge_e": 2.17, "cell's_moment_μB": 0, "highest_filled_level": {"over_the_film's_valence_edge_eV": 0.41, "share_on_the_guest": 0.21}, "lowest_empty_level": {"over_the_film's_valence_edge_eV": 2.36, "share_on_the_guest": 0.41}, "atoms_within_3.6_Å_of_the_guest_xyz": "N -1.73 0.11 0.97; N 0.10 1.98 -0.33; C -0.64 -1.65 -1.28; C 0.92 -1.02 1.70; N 2.29 -0.23 -0.38; Si 0.09 -0.30 -2.42; Si 2.30 -1.66 0.70; H 2.60 -0.41 -1.33; Si 0.10 2.34 -2.00; Si -1.53 0.10 2.69; Si 1.38 0.44 2.76; Si 0.63 2.97 0.97; Si -0.01 -3.18 -0.35; C -1.08 1.17 -2.83; Si -3.25 0.07 0.15; Si 2.98 1.32 0.17; C 2.04 1.88 1.72; N 1.73 -3.00 -0.26; Si -0.02 -2.29 2.73; Si -2.15 -1.80 -2.23"}, "cell 3": {"from_its_crystal_eV": 2.35, "charge_correction_in_that_eV": 0.25, "film's_bonds_changed": {"broken": {"Si–H": 1, "N–H": 1, "C–H": 2}, "made": {"Si–N": 1, "H–H": 1}}, "neighbours_Å": "H 1.76, H 1.77, H 1.91, N 2.04, C 2.16, C 2.24, N 2.59, N 2.65", "guest's_Bader_charge_e": 2.24, "cell's_moment_μB": 0, "lowest_empty_level": {"over_the_film's_valence_edge_eV": 2.8, "share_on_the_guest": 0.41}, "atoms_within_3.6_Å_of_the_guest_xyz": "H 0.61 1.42 0.85; H 1.31 -0.49 1.08; H 1.89 0.20 0.10; H 1.74 0.66 -0.59; N 0.70 -1.52 -1.16; C -0.29 1.43 -1.59; C -1.19 -0.02 1.90; N -2.53 0.21 -0.52; N -1.40 -2.23 0.25; Si -2.48 0.98 1.15; H -0.70 -0.91 -2.69; Si 0.07 -2.93 -0.44; Si -1.33 -1.81 1.97; Si -2.14 1.18 -1.94; H 1.21 0.89 2.76; Si -1.01 3.00 -0.79; Si -2.89 -1.51 -0.58; Si 1.08 1.35 -2.87; C -1.78 2.72 0.90; Si 2.20 -1.69 -2.00; H 1.90 2.89 0.67; H -1.10 2.88 1.74"}, "cell 4": {"from_its_crystal_eV": 1.86, "charge_correction_in_that_eV": 0.34, "film's_bonds_changed": {"broken": {"Si–C": 1, "Si–H": 1, "N–H": 1, "C–H": 2}, "made": {"Si–H": 2, "C–H": 1}}, "neighbours_Å": "H 1.76, N 1.94, C 2.09, C 2.21, C 2.71, C 2.99", "guest's_Bader_charge_e": 2.3, "cell's_moment_μB": 0, "lowest_empty_level": {"over_the_film's_valence_edge_eV": 0.98, "share_on_the_guest": 0.54}, "atoms_within_3.6_Å_of_the_guest_xyz": "H -0.75 -1.36 -0.83; N -0.28 1.74 -0.81; C -1.45 0.16 1.50; C 2.18 -0.22 0.34; C 0.99 -0.08 -2.52; H 0.32 -0.93 -2.64; Si -0.15 1.08 2.68; Si 2.35 1.69 0.60; C 0.89 2.33 1.65; Si 0.14 1.62 -2.52; Si 2.60 -0.50 -1.55; Si -0.28 3.08 0.38; H -2.92 1.33 -0.54; Si -2.70 1.61 0.89; H 2.27 2.31 -0.74; H 0.71 0.07 3.33"}}}, "+2": {"mean_from_its_crystal_eV": {"r²SCAN": 4.07, "r²SCAN+rVV10": 3.93, "PBEsol": 3.82}, "mean_from_the_free_atom_eV": {"r²SCAN": -3.85, "r²SCAN+rVV10": -4.37, "PBEsol": -5.11, "HSE06": -3.82, "DD-PBE0": -3.83}, "r²SCAN_lowest_sites": {"cell 1": {"from_its_crystal_eV": 4.0, "charge_correction_in_that_eV": 1.18, "film's_bonds_changed": {"broken": {"Si–C": 1, "Si–H": 1, "N–H": 1}, "made": {"Si–H": 2}}, "neighbours_Å": "H 1.87, H 2.03, N 2.04, C 2.17, N 2.34, N 2.41, N 2.54", "guest's_Bader_charge_e": 2.11, "cell's_moment_μB": 1.0, "guest's_Hirshfeld_moment_μB": 0.79, "highest_filled_level": {"over_the_film's_valence_edge_eV": -0.44, "share_on_the_guest": 0.55}, "lowest_empty_level": {"over_the_film's_valence_edge_eV": 1.21, "share_on_the_guest": 0.46}, "atoms_within_3.6_Å_of_the_guest_xyz": "H -1.19 0.71 -1.26; H -1.06 1.39 1.02; N 1.93 0.50 0.39; C -0.10 -1.48 -1.58; N 0.97 1.15 -1.79; N -2.24 -0.84 0.27; N 0.93 -1.58 1.75; H 0.98 -2.30 1.02; H 0.78 -2.14 -1.49; H -2.12 -1.84 0.15; H -0.87 -0.14 2.68; Si -2.56 -0.06 -1.28; Si 0.44 -0.18 -2.83; H 0.45 1.96 -2.12; Si 2.39 -0.54 1.68; Si 2.40 1.64 -0.86; H 1.18 3.38 0.34; Si -2.23 2.34 1.58"}, "cell 2": {"from_its_crystal_eV": 3.29, "charge_correction_in_that_eV": 1.02, "film's_bonds_changed": {"broken": {"Si–N": 2, "Si–C": 2, "C–H": 1}, "made": {"Si–N": 2, "Si–C": 1, "Si–H": 1}}, "neighbours_Å": "N 1.98, N 2.01, C 2.13, C 2.17, N 2.31", "guest's_Bader_charge_e": 2.26, "cell's_moment_μB": 1.0, "guest's_Hirshfeld_moment_μB": 0.42, "highest_filled_level": {"over_the_film's_valence_edge_eV": -0.01, "share_on_the_guest": 0.31}, "lowest_empty_level": {"over_the_film's_valence_edge_eV": 1.26, "share_on_the_guest": 0.34}, "atoms_within_3.6_Å_of_the_guest_xyz": "N -1.69 0.15 1.01; N 0.17 1.97 -0.35; C -0.61 -1.63 -1.23; C 0.94 -0.97 1.70; N 2.27 -0.18 -0.41; Si -0.21 -0.43 -2.66; Si 2.34 -1.60 0.69; H 2.56 -0.37 -1.37; Si -1.47 0.12 2.74; Si 0.18 2.39 -2.00; Si 1.43 0.48 2.77; Si 0.06 -3.17 -0.31; Si 0.68 2.98 0.97; C -1.05 1.25 -2.78; Si -3.22 0.13 0.20; Si 3.00 1.36 0.16; C 2.09 1.91 1.72; N 1.78 -2.97 -0.25; Si -2.17 -1.82 -2.10; Si 0.04 -2.26 2.75; H 1.06 -0.60 -3.39"}, "cell 3": {"from_its_crystal_eV": 4.59, "charge_correction_in_that_eV": 1.21, "film's_bonds_changed": {"broken": {"Si–N": 1}, "made": {"Si–N": 1}}, "neighbours_Å": "H 1.76, H 1.96, N 1.99, N 2.16, N 2.28, N 2.40, N 2.54", "guest's_Bader_charge_e": 2.03, "cell's_moment_μB": 1.0, "guest's_Hirshfeld_moment_μB": 0.79, "highest_filled_level": {"over_the_film's_valence_edge_eV": -0.29, "share_on_the_guest": 0.6}, "lowest_empty_level": {"over_the_film's_valence_edge_eV": 1.67, "share_on_the_guest": 0.51}, "atoms_within_3.6_Å_of_the_guest_xyz": "H 1.07 -1.36 0.33; H 1.85 0.66 -0.04; N 0.45 0.73 1.79; N -1.04 -1.77 -0.69; N 1.00 -0.63 -1.95; N -1.29 0.41 -1.99; N -2.03 -0.24 1.50; Si 1.99 1.27 1.41; H -1.35 -2.40 0.05; Si 0.69 -2.39 -1.21; H 2.00 -0.51 -2.00; Si -1.01 0.85 2.65; Si -2.34 -0.94 -1.61; H -1.80 1.28 -2.11; Si -0.02 0.20 -3.21; H 0.17 -2.11 2.70; H -2.44 2.54 0.31"}, "cell 4": {"from_its_crystal_eV": 4.42, "charge_correction_in_that_eV": 1.17, "film's_bonds_changed": {"broken": {"Si–N": 1, "Si–H": 1}}, "neighbours_Å": "H 1.79, H 2.00, N 2.04, H 2.12, N 2.28, N 2.39, C 2.91", "guest's_Bader_charge_e": 1.88, "cell's_moment_μB": 1.0, "guest's_Hirshfeld_moment_μB": 0.7, "highest_filled_level": {"over_the_film's_valence_edge_eV": -0.45, "share_on_the_guest": 0.51}, "lowest_empty_level": {"over_the_film's_valence_edge_eV": 1.22, "share_on_the_guest": 0.46}, "atoms_within_3.6_Å_of_the_guest_xyz": "H -0.77 1.29 -0.97; H 0.64 1.73 0.77; N -1.37 -1.26 -0.85; H 0.87 1.04 -1.63; N -0.69 -1.35 1.71; N 1.56 -1.79 -0.31; Si -2.43 0.84 0.40; C 1.84 0.54 -1.91; Si 1.20 1.28 2.19; H 2.40 -1.58 0.22; Si -1.52 -2.42 0.46; C 2.17 -0.27 1.91; H 2.75 -0.22 0.99; Si 1.95 -1.33 -1.96; Si 1.00 -1.77 2.32; H 2.64 1.02 -1.34; Si -1.17 -1.58 -2.55; Si -1.51 -0.19 3.01; C -0.01 0.88 3.48; H -2.39 2.63 0.49"}}}, "+3": {"mean_from_its_crystal_eV": {"r²SCAN": 6.05, "r²SCAN+rVV10": 5.86, "PBEsol": 5.65}, "mean_from_the_free_atom_eV": {"r²SCAN": -1.87, "r²SCAN+rVV10": -2.44, "PBEsol": -3.28, "HSE06": -1.96, "DD-PBE0": -1.98}, "r²SCAN_lowest_sites": {"cell 1": {"from_its_crystal_eV": 6.49, "charge_correction_in_that_eV": 2.65, "film's_bonds_changed": {"broken": {"Si–C": 1, "Si–H": 1, "N–H": 1}, "made": {"Si–H": 2}}, "neighbours_Å": "H 1.86, N 2.02, H 2.02, C 2.04, N 2.33, N 2.40, N 2.47", "guest's_Bader_charge_e": 2.4, "cell's_moment_μB": 0, "lowest_empty_level": {"over_the_film's_valence_edge_eV": -0.65, "share_on_the_guest": 0.52}, "atoms_within_3.6_Å_of_the_guest_xyz": "H -1.21 0.77 -1.19; N 1.90 0.55 0.42; H -1.08 1.47 0.88; C -0.09 -1.40 -1.48; N 0.93 1.29 -1.69; N -2.25 -0.76 0.31; N 0.90 -1.49 1.75; H 0.86 -1.96 -1.49; H 1.02 -2.25 1.07; Si 0.42 0.01 -2.79; H -2.20 -1.77 0.19; H -0.89 0.06 2.74; Si -2.62 0.03 -1.23; H 0.38 2.11 -1.98; Si 2.38 -0.46 1.73; Si 2.39 1.75 -0.79"}, "cell 2": {"from_its_crystal_eV": 4.91, "charge_correction_in_that_eV": 2.33, "film's_bonds_changed": {"broken": {"Si–N": 2, "Si–C": 2, "C–H": 1}, "made": {"Si–N": 2, "Si–C": 1, "Si–H": 1}}, "neighbours_Å": "N 1.94, N 2.00, C 2.07, C 2.12, N 2.32", "guest's_Bader_charge_e": 2.47, "cell's_moment_μB": 0, "lowest_empty_level": {"over_the_film's_valence_edge_eV": 0.22, "share_on_the_guest": 0.43}, "atoms_within_3.6_Å_of_the_guest_xyz": "N -1.66 0.16 0.99; N 0.19 1.95 -0.42; C -0.54 -1.50 -1.32; C 0.95 -0.93 1.66; N 2.26 -0.14 -0.46; Si 2.36 -1.56 0.64; H 2.55 -0.34 -1.42; Si -0.29 -0.42 -2.93; Si -1.45 0.15 2.73; Si 1.46 0.52 2.73; Si 0.11 -3.13 -0.38; Si 0.22 2.42 -2.06; Si 0.69 2.98 0.90; Si -3.21 0.17 0.16; C -1.01 1.28 -2.83; C 2.11 1.94 1.67; Si 3.02 1.39 0.10; N 1.82 -2.92 -0.31; Si -2.15 -1.78 -2.13; Si 0.05 -2.23 2.71"}, "cell 3": {"from_its_crystal_eV": 6.16, "charge_correction_in_that_eV": 2.66, "film's_bonds_changed": {"broken": {"Si–H": 1, "N–H": 1, "C–H": 2}, "made": {"Si–N": 1, "C–H": 1, "H–H": 1}}, "neighbours_Å": "H 1.76, N 1.89, H 1.98, C 2.12, H 2.15, N 2.29, N 2.40", "guest's_Bader_charge_e": 2.35, "cell's_moment_μB": 0, "lowest_empty_level": {"over_the_film's_valence_edge_eV": -0.15, "share_on_the_guest": 0.44}, "atoms_within_3.6_Å_of_the_guest_xyz": "H 1.17 -0.51 1.21; N 0.86 -1.33 -1.04; H 1.78 0.67 0.53; H 1.61 1.23 -0.04; C -0.14 1.61 -1.38; H -0.03 0.87 1.97; N -1.18 -1.92 0.42; C -0.98 0.33 2.11; N -2.34 0.42 -0.33; H -0.58 -0.65 -2.53; Si 0.27 -2.77 -0.25; Si -1.07 -1.57 2.17; Si -2.36 1.29 1.32; Si -2.00 1.41 -1.77; Si -2.78 -1.30 -0.42; Si 1.26 1.57 -2.68; Si 2.41 -1.47 -1.86; Si -0.86 3.24 -0.62; C -1.58 2.98 1.09; H 1.44 1.17 3.03"}, "cell 4": {"from_its_crystal_eV": 6.64, "charge_correction_in_that_eV": 2.75, "film's_bonds_changed": "none", "neighbours_Å": "H 1.90, H 1.97, H 2.15, N 2.24, N 2.24, N 2.25, C 2.56", "guest's_Bader_charge_e": 1.84, "cell's_moment_μB": 2.0, "guest's_Hirshfeld_moment_μB": 1.34, "highest_filled_level": {"over_the_film's_valence_edge_eV": -1.64, "share_on_the_guest": 0.49}, "lowest_empty_level": {"over_the_film's_valence_edge_eV": -0.11, "share_on_the_guest": 0.4}, "atoms_within_3.6_Å_of_the_guest_xyz": "H 0.42 1.75 0.60; H -1.39 1.32 -0.44; H 0.66 1.17 -1.68; N -0.88 -1.32 1.57; N 1.36 -1.72 -0.47; N -1.81 -1.03 -0.85; C 1.88 -0.22 1.72; Si 0.98 1.36 2.08; C 1.59 0.66 -2.05; H 2.54 -0.19 0.85; H 2.23 -1.58 0.04; Si -2.72 0.44 -0.12; Si 0.77 -1.75 2.21; Si 1.69 -1.22 -2.12; Si -1.79 -2.37 0.38; H 2.45 1.14 -1.57; Si -1.74 -0.13 2.79; Si -1.48 -1.44 -2.66; C -0.26 0.94 3.31; Si 0.96 -3.41 0.00"}}}}, "doubts": ["Some of these results are doubtful; see the notes after them."], "notes_on_the_results": {"doubts": ["No lower charge than the stablest was tried.", "At charge 0, the cells' sites rank quite differently in PBEsol than in r²SCAN, so the mean there is probably too high, and its levels unsure.", "At charge +1, the cells' sites rank quite differently in PBEsol than in r²SCAN, so the mean there is probably too high, and its levels unsure.", "At charge +2 in cell 4, the film ends 0.07 eV lower in r²SCAN once the guest is taken out again, and that gain isn't counted.", "At charge +3 in cell 3, the charge may only just stay at the guest, as it didn't in the search's first look, which can have been at another site.", "At charge +3 in cell 4, the film ends 0.07 eV lower in r²SCAN once the guest is taken out again, and that gain isn't counted."]}, "run_times": ["the guest's starting places, by geometry alone, 4 runs: 17 to 18 s each on 4 vCPUs (AMD EPYC).", "relaxations with a learned potential, and not DFT, 32 runs (141 atoms): 6 to 37 s each on one shared H100.", "relaxations at each charge, in r²SCAN at the searches' cutoff, in our DFT code, 4 runs (141 atoms): 202 to 224 s each on one H100.", "single points in r²SCAN, then r²SCAN+rVV10, then PBEsol, with the search for lower states, in our DFT code, 20 runs (140 to 141 atoms): 51 to 479 s each on 8 vCPUs (AMD EPYC, AMD EPYC 9755, Intel Xeon 6975P-C, Intel Xeon Platinum 8259CL).", "single points in HSE06, then DD-PBE0, with the search for lower states, in our DFT code, 4 runs (140 atoms): 12 to 20 s each on one H200.", "single points in HSE06, then DD-PBE0, with the search for lower states, in our DFT code, 16 runs (141 atoms): 26 to 53 s each on one H100.", "relaxations of the film with the guest taken out, in r²SCAN at the searches' cutoff, in our DFT code, 4 runs (140 atoms): 320 to 594 s each on 4 vCPUs (AMD EPYC 9755).", "single points in r²SCAN, with the search for lower states, in our DFT code, 4 runs (140 atoms): 102 to 593 s each on 8 vCPUs (AMD EPYC 9755).", "relaxations at each charge, in r²SCAN at the searches' cutoff, in our DFT code, 3 runs (141 atoms): 589 to 1,551 s each on 4 vCPUs (AMD EPYC 9755).", "the free atom in r²SCAN, in our DFT code (1 atoms): 185 s on 8 vCPUs (Intel Xeon).", "the free atom in r²SCAN+rVV10, in our DFT code (1 atoms): 312 s on 8 vCPUs (Intel Xeon).", "the free atom in PBEsol, in our DFT code (1 atoms): 91 s on 8 vCPUs (AMD EPYC).", "the free atom in HSE06, in our DFT code (1 atoms): 146 s on 8 vCPUs (AMD EPYC).", "the free atom in DD-PBE0, in our DFT code (1 atoms): 202 s on 8 vCPUs (AMD EPYC).", "the guest's own crystal, relaxed in r²SCAN, in our DFT code (1 atoms): 25 s on 8 vCPUs (Intel Xeon).", "the guest's own crystal, relaxed in r²SCAN+rVV10, in our DFT code (1 atoms): 25 s on 8 vCPUs (Intel Xeon).", "the guest's own crystal, relaxed in PBEsol, in our DFT code (1 atoms): 19 s on 8 vCPUs (AMD EPYC)."]}